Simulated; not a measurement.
{"film": "amorphous InGaZnO₄ of low density (5.24 g/cm³)", "defect": "one H in an oxygen vacancy", "method": "Plane-wave PAW DFT in VASP 6.6.1, with the potentials In_d, Ga_d_GW, Zn, O and H, at 450 eV, in a periodic amorphous cell of about 72 metal atoms, made self-consistent at the one k-point (¼, ¼, ¼). Each run begins with a rough one in PBEsol, which in a charged cell gives a BRMIX warning, as it starts from neutral atoms. Every run is a single point at a structure that r²SCAN relaxed in our DFT code, in a cell that a learned potential had quenched. A defect's structure is a minimum from a search about one site. It needn't be the lowest there, nor its charge the stable one. The cell has one defect for about 100 O, and a uniform background cancels any charge. Its O are matched to the perfect film's by the least movement, which also names any vacant site, and a distance from the defect is from the nearest of that site and its H. r²SCAN and LAK are meta-GGAs, and HSE06 is a screened hybrid. A shift is a core electron's binding energy, as XPS sees it, less its element's mean in the perfect cell. An initial-state shift has no hole, and is that of the depth of r²SCAN's 1s level, for the metals too. A shift with the hole comes from the cost in total energy of taking an electron from one atom's O 1s, In 3d, Ga 2p or Zn 2p shell and out of the cell, while the valence electrons relax, without spin, and the atoms and the other core electrons are held. That cost less the 1s level's depth is set against its mean over eight O, or two atoms of that metal, drawn at random from the perfect cell, and the difference is added to the initial-state shift. A defect's cell is aligned with the perfect one on the levels of the half of the atoms that lie furthest from the defect. The atoms described are any hydroxyl's O, the nearest metal to any H on metal and, where electrons are trapped, the nearby metal or pair of metals whose spheres gain most s electrons in r²SCAN. Beside an H, those must also match the metals that hold the electrons in our DFT code. If that leaves no O or no metal, the most changed one is added, which is that within 4 Å whose 1s level the defect moves most, up or down. In, Ga and Zn count as bonded to O within 2.65, 2.35 and 2.5 Å, and to H within 2.45, 2.2 and 2.25, and H to O within 1.3.", "film's_making": "The film is modelled by 8 cubic, periodic and stoichiometric cells of 168 atoms, with no surface and no hydrogen of their own. A learned potential cooled each from a melt, at 10 K/ps from 1,900 to 700 K, in a swollen box that it then released, which left it less dense, with wider voids. r²SCAN relaxed the cells to zero pressure, though a cube keeps a shear stress of about 1 GPa, and aged them: it put a vacancy (neutral, and +2) or a proton at each O, or a hydride beside each metal atom, relaxed, undid that and relaxed again, and kept any form that was over 0.04 eV lower with no O–O or metal–metal bond. A wider search can still find lower ones. A sputtered or ALD film isn't made so, and its structure may differ.", "known_errors": "An initial-state shift can have the wrong sign beside a defect: in our first 450 or so defects, r²SCAN's hole added 0.4 to 1.0 eV at a hydroxyl, and took 0.3 to 1.0 eV from a metal with trapped electrons, 0.2 ± 0.1 from a hydride's metal and 0.1 ± 0.2 from an O beside a vacancy. Beside a charged defect that was alone, with no free carriers, the shifts would be roughly 0.2 eV higher for each positive charge and lower for each negative one, which can be 100% of them, and that isn't added. The few drawn atoms leave the zero of the shifts with a hole unsure by about 0.04 eV, or 8% of a shift of 0.5 eV. In five defects' cells, a cutoff of 600 eV or four k-points moved r²SCAN's shifts by at most 0.01 eV, or 2% of their mean size. Between gases, such shifts were within about 5% of those of PySCF with all electrons, though each metal had only two or three gases. No larger cell was tried, and no second code has repeated a film.", "lab_check": "Against hydroxyls' measured O 1s shifts in eight crystalline hydroxides and oxyhydroxides, r²SCAN's were 14% (0.16 eV) off on average, mostly too small, which passes our bar of 25%. LAK's and HSE06's were 12% off. In amorphous InGaZnO₄, ZnGa₂O₄ and ZnAl₂O₄, seven separations of O 1s from a metal's line, less the same in that metal's own oxide, were 92% (0.23 eV) off in r²SCAN, which misses that bar, though the sources themselves scatter by 0.1 to 0.3 eV. The shifts of metal–metal bonds in GaSe and InSe had the right sign and were 33% too small, but are too few for a test. No shift at a vacancy or a hydride was checked.", "series": "XPS shifts: single H atoms in oxygen vacancies in amorphous InGaZnO₄ of low density (5.24 g/cm³)", "cell": {"name": "cell 6, site 159", "atoms_with_no_defect": "In24 Ga24 Zn24 O96", "side_Å": 13.49, "film's_density_g/cm³": 5.24}, "charge": "−1", "hydrogen_is": "H on metal", "metals_about_the_vacant_site_in_the_perfect_film": "In2Ga", "atoms_within_4_Å_of_the_defect_or_described_below,_by_their_numbers_in_this_cell,_xyz_in_Å": "the vacant site: 0.21 0.02 -0.14; H 167: 0.00 0.00 0.00; Ga 46: -1.11 -1.13 0.36; In 19: 2.07 0.33 0.98; In 9: 1.34 -0.49 -2.28; O 79: 2.33 -1.53 -0.13; O 115: 2.39 1.14 -1.12; O 76: -1.77 -0.74 2.01; O 154: -2.22 -1.40 -1.07; O 129: -0.30 -2.78 0.67; O 119: -0.14 0.73 -3.02; O 152: 1.22 -0.29 2.74; O 124: 0.42 -2.36 -2.06; Ga 44: 1.15 -2.97 -0.50; O 149: 1.77 2.49 1.32; In 5: 1.65 3.18 -0.74; Zn 60: -1.44 -2.26 -2.63; O 159: -0.31 3.60 -1.41; Ga 43: -1.78 3.40 -0.11; In 22: -0.56 0.09 3.82; In 17: -0.17 3.30 2.08; O 162: -3.02 2.35 -0.93", "about_this_form": ["Its H is bonded as at charge +1, and metals nearby trap the two further electrons. Except in Ga-rich films with no In, such forms nearly always lie over their site's form at +1 in HSE06, even with the Fermi level at the conduction edge.", "The film doesn't go back once this defect is undone, so its changes include a lasting rearrangement."], "atoms": [{"line": "O 1s of atom 115", "is": "the most changed O within 4 Å", "neighbours_(and_how_many_O_each_metal_has)": "Ga at 1.93 Å (4 O), In at 2.20 Å (5 O), In at 2.26 Å (5 O), In at 2.28 Å (5 O)", "from_the_defect_Å": 2.64, "in_the_perfect_film": "Ga at 1.89 Å (5 O), In at 2.16 Å (5 O), In at 2.26 Å (5 O), In at 2.26 Å (6 O)", "moved_from_there_Å": 0.12, "initial-state_shift_in_r²SCAN_eV": 0.74, "of_which_the_change_from_the_perfect_film_eV": 0.62, "shift_with_the_hole_eV": {"r²SCAN": 0.45, "LAK": 0.48, "HSE06": 0.47}}, {"line": "Ga 2p of atom 46", "is": "the nearest metal to an H on metal", "neighbours": "O at 1.83, 1.83 and 1.87 Å; H at 1.62 Å; nearest metal Ga at 3.03 Å", "from_the_defect_Å": 1.62, "in_the_perfect_film": "O at 1.82, 1.83, 1.85 and 1.87 Å; nearest metal Ga at 3.04 Å", "moved_from_there_Å": 0.09, "initial-state_shift_in_r²SCAN_eV": 0.31, "of_which_the_change_from_the_perfect_film_eV": 0.5, "shift_with_the_hole_eV": {"r²SCAN": 0.17, "LAK": 0.19, "HSE06": 0.18}}, {"line": "In 3d of atom 17", "is": "a metal with a share of the trapped electrons", "neighbours": "O at 2.12, 2.15 and 2.23 Å; nearest metal Ga at 2.72 Å", "from_the_defect_Å": 3.9, "in_the_perfect_film": "O at 2.03, 2.04, 2.08, 2.18 and 2.47 Å; nearest metal Ga at 2.85 Å", "moved_from_there_Å": 2.01, "s_electrons_gained_in_r²SCAN": 0.14, "initial-state_shift_in_r²SCAN_eV": 0.24, "of_which_the_change_from_the_perfect_film_eV": -0.1, "shift_with_the_hole_eV": {"r²SCAN": -0.33, "LAK": -0.31, "HSE06": -0.38}}], "other_atoms_within_4_Å": {"columns": "the atom (and its neighbours), its distance from the defect in Å, its initial-state shift in r²SCAN, and the change in that from the perfect film, in eV", "rows": ["In 19 (5 O and 1 H, was 6 O) 2.19 0.12 0.34", "In 9 (5 O) 2.48 0.28 0.37", "O 79 (In3Ga, was In2Ga) 2.63 0.15 0.38", "O 76 (InGa2) 2.78 0.22 -0.18", "O 154 (Ga2Zn) 2.84 0.08 0.15", "O 129 (InGa2) 2.88 0.26 0.16", "O 119 (In2Ga) 2.99 -0.44 -0.03", "O 152 (In3, was In4) 3.01 -0.61 -0.61", "O 124 (InGaZn) 3.06 0.06 0.19", "Ga 44 (4 O) 3.15 0.07 0.15", "O 149 (In3Zn) 3.27 0.41 -0.05", "In 5 (5 O) 3.52 0.37 0.09", "Zn 60 (4 O) 3.75 0.06 0.07", "O 159 (In2GaZn) 3.83 0.19 -0.33", "Ga 43 (4 O) 3.84 0.23 -0.21", "In 22 (6 O) 3.86 -0.09 -0.10", "O 162 (InGaZn, was InGaZn2) 3.94 -0.58 -0.43"]}, "initial-state_shifts_in_r²SCAN_of_the_cell's_95_O": {"mean_change_from_the_perfect_film_of_the_11_within_4_Å_eV": -0.01, "greatest_eV": {"here": 0.95, "at_the_same_sites_in_the_perfect_film": 1.04}, "number_over_+0.8_eV": {"here": 2, "at_the_same_sites_in_the_perfect_film": 4}}, "rough_addition_to_the_shifts_beside_the_defect_if_it_were_alone,_with_no_background_or_free_carriers,_as_a_point_charge_in_the_film's_calculated_static_permittivity_eV": -0.25, "mean_seconds_for_one_hole_on_16_vCPUs,_with_the_last_two_starting_from_r²SCAN's_orbitals": {"the start in PBEsol": 259, "r²SCAN": 483, "LAK": 540, "HSE06": 2825}, "run_times": ["r²SCAN ground state, with core levels and field gradients, in VASP, 2 runs (168 atoms): 827 to 838 s each on 16 vCPUs (AMD EPYC, Intel Xeon).", "single points with a core hole in r²SCAN, then LAK, then HSE06, in VASP, 3 runs (168 atoms): 3,911 to 4,489 s each on 16 vCPUs (AMD EPYC).", "LAK ground state, with core levels and field gradients, in VASP (168 atoms): 1,057 s on 16 vCPUs (AMD EPYC).", "HSE06 ground state, with core levels and field gradients, in VASP (168 atoms): 3,246 s on 16 vCPUs (AMD EPYC)."]}